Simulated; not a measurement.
{"formula": "PrGaO3", "space_group": "Pnma", "property": "quasiparticle band gap", "method": {"name": "G₀W₀ from r²SCAN, without phonons or spin–orbit coupling", "program": "our DFT code", "known_error": "In our tests on five crystals with 4f electrons in the core, to which it gave 4 to 7 eV, G₀W₀ from r²SCAN lay 0.4 to 2.2 eV above the measured gap, mostly an edge of absorption, which real 4f levels can lower."}, "notes": ["The 4f electrons of Pr are held in the core, so this is the gap between the other bands, and any 4f level inside it is missed. There is no harder PAW file with that core, so every run has the usual one for Pr.", "Excitons absorb light below this gap: by some tens of meV in a covalent semiconductor, by up to several tenths of an eV in an oxide, and by 1 to 4 eV where molecular ions or separate groups, such as NO₂⁻ or VO₄³⁻, hold them.", "Our DFT code gives the quasiparticle levels, and our own scripts extrapolate them in plane waves and k-points and interpolate them onto a denser mesh of k-points.", "Coordinates of k are in the reciprocal axes of the conventional cell.", "The remaining notes are on the crystal's structure and ground state.", "Pr is calculated as trivalent, with its 4f electrons held in the core, so their moment and levels are left out. Its PAW file is pslibrary's, regenerated with an added f projector that was set by agreement with VASP.", "Pr's filled 4f level can really lie above the anions' bands, and narrow the gap greatly. Pr₂O₃'s measured optical gap is 3.9 eV (quoted by Boust et al., arXiv:2110.00400), while in our test HSE06 gave 5.3 with Pr's 4f shell frozen."], "caution": "The crystal's structure or ground state is in some doubt; see the notes after the results.", "structure": {"cell": {"a": 5.505, "b": 7.757, "c": 5.477}, "sites": [["Pr", "4c", 0.0358, 0.25, 0.4913], ["Ga", "4a", 0, 0, 0], ["O", "4c", 0.4863, 0.25, 0.5746], ["O", "8d", 0.2178, 0.5403, 0.7187]], "relaxed_in": "r²SCAN", "starting_structure": "a calculated one from the Materials Project"}, "values": {"band_gap_eV": 5.99, "gap_type": "indirect", "valence_top_at": "zone-boundary point k = (0.5, 0, 0.5)", "conduction_bottom_at": "Γ", "least_direct_gap_eV": 6.08, "least_direct_gap_at": "Γ", "numerical_error_eV": 0.06, "quasiparticle_weight_at_valence_top": 0.78, "quasiparticle_weight_at_conduction_bottom": 0.84, "gap_between_the_same_states_in_r²SCAN_eV": 4.5, "gap_between_the_same_states_with_bare_exchange_eV": 14.0}, "ground_state": {"method": "r²SCAN", "program": "our DFT code", "energy_above_hull_meV_per_atom": 0, "band_gap_eV": 4.5, "magnetic_order_without_4f_moments": "none"}, "notes_on_the_results": {"notes": ["On 32 k-points, with the screening and the empty bands cut off at 100 eV, G₀W₀'s gap is an unconverged 5.77 eV. Extrapolating the mesh, from 16 and 32 points, changes that by −0.01 eV. Extrapolating the basis, by runs with harder PAW files and cutoffs of up to 260 eV on a coarser mesh, and by a remainder that is fitted to higher cutoffs in small cells, changes it by +0.23 eV. The numerical error is about ±0.06 eV, mostly from the basis.", "The remaining notes are on the crystal's structure and ground state.", "Only estimates put some other structures of this formula higher, so one may still be lower. They rest partly on a stored DFT result in VASP's r²SCAN, shifted by a fit to the scale of our DFT code's r²SCAN, and partly on structures that a learned potential relaxed, and DFT didn't."]}, "run_times": {"this_property": ["Our DFT code, G₀W₀@r²SCAN quasiparticle energies with their ground state, 4 runs (20 atoms): from 13 s (2 k-points, 615 bands, 100 eV screening cutoff) to 2.5 min (16 k-points, 615 bands, 100 eV screening cutoff) on 4 vCPUs (Intel Xeon), summing to 5.4 min.", "Our DFT code, G₀W₀@r²SCAN quasiparticle energies with their ground state, 2 runs (20 atoms): 30 s (32 k-points, 615 bands, 100 eV screening cutoff) and 30 s (2 k-points, 2,327 bands, 260 eV screening cutoff) on 16 vCPUs (AMD EPYC).", "Our DFT code, r²SCAN single point with band energies (20 atoms, 36 k-points, bands at 6 k-points): 10 s on 4 vCPUs (Intel Xeon).", "Together these used 38 vCPU-minutes."]}}